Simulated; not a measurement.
{"formula": "LiCe2CuO2Se2", "space_group": "P-4m2", "property": "band gap", "method": {"name": "HSE06, without phonons or spin–orbit coupling", "program": "dft", "known_error": "We have no test on such magnets, and in our tests on 44 magnetic insulators of 3d metals HSE06 missed the measured gap by 0.7 eV on average."}, "notes": ["Whether the gap is direct is judged in the zone of the magnetic cell, which is 4 times as large as the crystal's primitive cell and folds its bands.", "The remaining notes are on the crystal's structure and ground state.", "r²SCAN leaves the 4f electron of trivalent Ce at the Fermi level, which can make an insulator a metal. A partly filled 4f shell has several states in r²SCAN, and a calculation can end in one that is up to 0.1 eV per atom above the lowest. r²SCAN binds monovalent Cu in oxides too weakly against divalent Cu and the metal, by about 0.1 eV for each Cu atom in our test against measurement. So it makes Cu₂O unstable against CuO and Cu, though the real one is stable.", "r²SCAN can choose the wrong magnetic order, or give one to a crystal that really has none."], "caution": "The crystal's structure or ground state is in some doubt; see the notes after the results.", "values": {"band_gap_eV": 2.99, "gap_type": "direct", "least_direct_gap_eV": 2.99}, "structure": {"cell": {"a": 4.043, "c": 8.792}, "sites": [["Li", "1a", 0, 0, 0], ["Ce", "2g", 0, 0.5, 0.3628], ["Cu", "1b", 0.5, 0.5, 0], ["O", "1c", 0.5, 0.5, 0.5], ["O", "1d", 0, 0, 0.5], ["Se", "2g", 0, 0.5, 0.8317]], "relaxed_in": "r²SCAN", "starting_structure": "a calculated one from the Open Quantum Materials Database"}, "ground_state": {"method": "r²SCAN", "program": "dft", "energy_above_hull_meV_per_atom": 14, "band_gap_eV": 0.64, "magnetic_order": "antiferromagnetic", "kind_of_order_is_decided_in_this_method": false}, "notes_on_the_results": {"notes": ["The remaining notes are on the crystal's structure and ground state.", "The magnetic order is undecided, since the states that were compared may fill their orbitals differently."]}, "run_times": {"this_property": ["HSE06 single point with band energies (32 atoms, 3×3×3 k-mesh, bands at 8 k-points, spin-polarised): 57 min on 32 vCPUs (Intel Xeon)."]}}